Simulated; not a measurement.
{"series": "A surface atom hands back one end group and leaves with two (the surface: Si(111), with one H on each top Si atom; the site: 1; the atom's bonds to the solid: 1; the added atom: Ge; the group that moves: F)", "what_changes": "the atom's end groups", "about": "These values are gathered from the members' own records, and the series may have further members that aren't given here. A pair of members is compared in the methods that have both. The methods disagree on it if two put it in opposite orders, each by more than any stated margin, and it's otherwise too close to tell if one is within that margin. Signs are counted likewise. A percentage is null where the mean size is within the margin. Agreement between methods doesn't show that they're right.", "quantities": [{"quantity": "the largest rise on the whole way from the reactants to the products, any desorption included, in eV", "methods_and_checks": ["Plane-wave PAW DFT on slabs in VASP 6.6.1, with no zero-point terms. A learned potential proposed the structures, r²SCAN+rVV10 converged them, and any other method is a single point on those. Against seven measured activation energies of eliminations from silanes, halodisilanes and germanes in the gas, r²SCAN+rVV10 with zero-point terms was off by 0.18 eV on average (8%), and missed our mark on the changes between like reactions (0.28 eV off, or about 100% of their mean size). On those molecules ωB97M-V (7%) and CCSD(T) (5%) met our marks. Taking SiF₂, SiCl₂, GeCl₂ or GeBr₂ out of a whole dimer on a perfect (100) terrace needed about twice the energy that their measured desorption temperatures imply (2.1 eV or 93% more, for an assumed prefactor of 10¹⁴ per second), which missed our mark, so a real face probably loses them by another route. These checks, and any counts of repeated searches, are from calculations in our DFT code, another code. The quickest 26 of 28 steps that were searched afresh in both codes had the same sort of outcome, though in one a search found only a part of the path. Their r²SCAN+rVV10 barriers and other energies differed by a mean 0.018 eV (under 2%), and by at most 0.05 eV but for two reaction energies (0.13 and 0.28 eV), whose searches probably found different products. The other 2 weren't compared. RPBE has no dispersion term, so can put a state that dispersion binds, as it does a large adsorbed molecule, far too high. The methods' agreement is therefore also counted without it. A value “on a cluster” is a hybrid's on the slab, corrected to the named method on a cluster that is cut from it, and so isn't independent of that hybrid's."], "members": [{"member": "F₃", "r²SCAN+rVV10": 1.15, "CCSD(T) on a cluster": 1.35, "HSE06-D3(BJ)": 1.29, "rev-vdW-DF2": 0.92, "RPBE": 1.02, "ωB97M-V on a cluster": 1.17}, {"member": "H₂F", "r²SCAN+rVV10": 1.66, "CCSD(T) on a cluster": 1.6, "HSE06-D3(BJ)": 1.75, "rev-vdW-DF2": 1.47, "RPBE": 1.41, "ωB97M-V on a cluster": 1.46}], "agreement": {"margin": 0.03, "all methods but CCSD(T) on a cluster and RPBE and ωB97M-V on a cluster": {"on_each_member's_sign": {"agree": 2, "disagree": 0}, "on_each_pair's_order": {"agree": 1, "disagree": 0}}, "all methods": {"on_each_member's_sign": {"agree": 2, "disagree": 0}, "on_each_pair's_order": {"agree": 1, "disagree": 0}}, "HSE06-D3(BJ) against r²SCAN+rVV10": {"on_each_member's_sign": {"agree": 2, "disagree": 0}, "on_each_pair's_order": {"agree": 1, "disagree": 0}, "mean_difference": 0.115, "mean_absolute_difference_as_percent_of_the_mean_size": 8.2, "mean_absolute_difference_in_changes_between_members_as_percent_of_their_mean_size": 9.8}, "rev-vdW-DF2 against r²SCAN+rVV10": {"on_each_member's_sign": {"agree": 2, "disagree": 0}, "on_each_pair's_order": {"agree": 1, "disagree": 0}, "mean_difference": -0.21, "mean_absolute_difference_as_percent_of_the_mean_size": 14.9, "mean_absolute_difference_in_changes_between_members_as_percent_of_their_mean_size": 7.8}, "CCSD(T) on a cluster against r²SCAN+rVV10": {"on_each_member's_sign": {"agree": 2, "disagree": 0}, "on_each_pair's_order": {"agree": 1, "disagree": 0}, "mean_difference": 0.07, "mean_absolute_difference_as_percent_of_the_mean_size": 9.3, "mean_absolute_difference_in_changes_between_members_as_percent_of_their_mean_size": 51.0}, "RPBE against r²SCAN+rVV10": {"on_each_member's_sign": {"agree": 2, "disagree": 0}, "on_each_pair's_order": {"agree": 1, "disagree": 0}, "mean_difference": -0.19, "mean_absolute_difference_as_percent_of_the_mean_size": 13.5, "mean_absolute_difference_in_changes_between_members_as_percent_of_their_mean_size": 23.5}, "ωB97M-V on a cluster against r²SCAN+rVV10": {"on_each_member's_sign": {"agree": 2, "disagree": 0}, "on_each_pair's_order": {"agree": 1, "disagree": 0}, "mean_difference": -0.09, "mean_absolute_difference_as_percent_of_the_mean_size": 7.8, "mean_absolute_difference_in_changes_between_members_as_percent_of_their_mean_size": 43.1}}}, {"quantity": "the reaction energy, in eV", "methods_and_checks": ["Plane-wave PAW DFT on slabs in VASP 6.6.1, with no zero-point terms. A learned potential proposed the structures, r²SCAN+rVV10 converged them, and any other method is a single point on those. Against seven measured activation energies of eliminations from silanes, halodisilanes and germanes in the gas, r²SCAN+rVV10 with zero-point terms was off by 0.18 eV on average (8%), and missed our mark on the changes between like reactions (0.28 eV off, or about 100% of their mean size). On those molecules ωB97M-V (7%) and CCSD(T) (5%) met our marks. Taking SiF₂, SiCl₂, GeCl₂ or GeBr₂ out of a whole dimer on a perfect (100) terrace needed about twice the energy that their measured desorption temperatures imply (2.1 eV or 93% more, for an assumed prefactor of 10¹⁴ per second), which missed our mark, so a real face probably loses them by another route. These checks, and any counts of repeated searches, are from calculations in our DFT code, another code. The quickest 26 of 28 steps that were searched afresh in both codes had the same sort of outcome, though in one a search found only a part of the path. Their r²SCAN+rVV10 barriers and other energies differed by a mean 0.018 eV (under 2%), and by at most 0.05 eV but for two reaction energies (0.13 and 0.28 eV), whose searches probably found different products. The other 2 weren't compared. RPBE has no dispersion term, so can put a state that dispersion binds, as it does a large adsorbed molecule, far too high. The methods' agreement is therefore also counted without it. A value “on a cluster” is a hybrid's on the slab, corrected to the named method on a cluster that is cut from it, and so isn't independent of that hybrid's."], "members": [{"member": "F₃", "r²SCAN+rVV10": 0.45, "CCSD(T) on a cluster": 0.4, "HSE06-D3(BJ)": 0.55, "rev-vdW-DF2": 0.16, "RPBE": -0.25, "ωB97M-V on a cluster": 0.26}, {"member": "H₂F", "r²SCAN+rVV10": 1.66, "CCSD(T) on a cluster": 1.53, "HSE06-D3(BJ)": 1.75, "rev-vdW-DF2": 1.47, "RPBE": 1.06, "ωB97M-V on a cluster": 1.46}], "agreement": {"margin": 0.03, "all methods but CCSD(T) on a cluster and RPBE and ωB97M-V on a cluster": {"on_each_member's_sign": {"agree": 2, "disagree": 0}, "on_each_pair's_order": {"agree": 1, "disagree": 0}}, "all methods": {"on_each_member's_sign": {"agree": 1, "disagree": 1}, "on_each_pair's_order": {"agree": 1, "disagree": 0}}, "HSE06-D3(BJ) against r²SCAN+rVV10": {"on_each_member's_sign": {"agree": 2, "disagree": 0}, "on_each_pair's_order": {"agree": 1, "disagree": 0}, "mean_difference": 0.095, "mean_absolute_difference_as_percent_of_the_mean_size": 9.0, "mean_absolute_difference_in_changes_between_members_as_percent_of_their_mean_size": 0.8}, "rev-vdW-DF2 against r²SCAN+rVV10": {"on_each_member's_sign": {"agree": 2, "disagree": 0}, "on_each_pair's_order": {"agree": 1, "disagree": 0}, "mean_difference": -0.24, "mean_absolute_difference_as_percent_of_the_mean_size": 22.7, "mean_absolute_difference_in_changes_between_members_as_percent_of_their_mean_size": 8.3}, "CCSD(T) on a cluster against r²SCAN+rVV10": {"on_each_member's_sign": {"agree": 2, "disagree": 0}, "on_each_pair's_order": {"agree": 1, "disagree": 0}, "mean_difference": -0.09, "mean_absolute_difference_as_percent_of_the_mean_size": 8.5, "mean_absolute_difference_in_changes_between_members_as_percent_of_their_mean_size": 6.6}, "RPBE against r²SCAN+rVV10": {"on_each_member's_sign": {"agree": 1, "disagree": 1}, "on_each_pair's_order": {"agree": 1, "disagree": 0}, "mean_difference": -0.65, "mean_absolute_difference_as_percent_of_the_mean_size": 61.6, "mean_absolute_difference_in_changes_between_members_as_percent_of_their_mean_size": 8.3}, "ωB97M-V on a cluster against r²SCAN+rVV10": {"on_each_member's_sign": {"agree": 2, "disagree": 0}, "on_each_pair's_order": {"agree": 1, "disagree": 0}, "mean_difference": -0.195, "mean_absolute_difference_as_percent_of_the_mean_size": 18.5, "mean_absolute_difference_in_changes_between_members_as_percent_of_their_mean_size": 0.8}}}]}